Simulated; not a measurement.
{"formula": "NbPdP", "space_group": "Pnma", "property": "electric field gradients and quadrupole couplings", "method": {"name": "r²SCAN", "program": "dft", "known_error": "In our tests on 74 crystals, 83 quadrupole couplings of various elements lay typically 10% from the measured ones, and within 25% four times in five, though small ones can be far off."}, "notes": ["The gradients are for atoms at rest. Vzz is the tensor's principal value of largest size. A coupling is the size of eQVzz/h, for the isotope's tabulated quadrupole moment Q (Stone, IAEA, INDC(NDS)-0833, 2021)."], "caution": "Some of these results are doubtful; see the notes after them.", "structure": {"cell": {"a": 6.397, "b": 3.713, "c": 7.472}, "sites": [["Nb", "4c", 0.0271, 0.25, 0.1522], ["Pd", "4c", 0.1431, 0.25, 0.5697], ["P", "4c", 0.2658, 0.25, 0.8691]], "relaxed_in": "r²SCAN", "starting_structure": "a calculated one from the Alexandria database"}, "values": {"sites": {"Nb": {"Vzz_1e21_V_per_m2": -3.29, "asymmetry": 0.34, "Vzz_axis": "towards a neighbouring P", "isotope": "93Nb", "quadrupole_coupling_size_MHz": 25.4, "highest_NQR_line_MHz": 4.2}, "Pd": {"Vzz_1e21_V_per_m2": null}, "P": {"Vzz_1e21_V_per_m2": 2.87, "asymmetry": 0.17}}}, "ground_state": {"method": "r²SCAN", "program": "dft", "energy_above_hull_meV_per_atom": 95, "magnetic_order": "none"}, "notes_on_the_results": {"notes": ["In 10²¹ V/m², Vzz comes out as +2.11 (asymmetry 0.55) at Pd. That isn't given as a value, since it's what is left of large parts that cancel, on which our codes have disagreed.", "By Löwdin's projections, Nb's d orbitals hold 4.40 electrons, and dxy + dx²−y² − (dxz + dyz)/2 − dz² is −0.13, with z along the axis of Vzz. These counts move charge from anions to cations, so they compare only between sites with like neighbours, and to about 0.03 electron. A positive imbalance makes Vzz more positive, but uneven p orbitals, which aren't counted, often outweigh it.", "At P, a coarser mesh of k-points may change the gradient by up to a quarter, or by 0.04 × 10²¹ V/m² where it is small."]}, "run_times": {"this_property": ["r²SCAN single point with electric field gradients (12 atoms, 1,008 k-points): 9 s on 16 vCPUs (AMD EPYC).", "r²SCAN single point with electric field gradients (12 atoms, 500 k-points): 46 s on 4 vCPUs (Intel Xeon).", "r²SCAN single point (12 atoms, 500 k-points): 21 s on 4 vCPUs (AMD EPYC).", "Together these used 6.9 vCPU-minutes."]}}